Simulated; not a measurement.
{"formula": "NiAlSn", "space_group": "F-43m", "property": "plasma frequency and Fermi velocity", "method": {"name": "r²SCAN", "program": "The DFT code and BoltzTraP2 26.3.1", "known_error": "In our tests on 28 metals, its plasma frequencies missed the measured ones by 13% in the median and were mostly too high, most of all in the magnets Fe and FeSn, at 1.7 and 2.6 times the measured."}, "notes": ["BoltzTraP2 interpolated the bands from 145 irreducible k-points. The sums over the Fermi surface are at 300 K, without spin–orbit coupling. The plasma frequency is Drude's, unscreened. All electrons are taken to have one mean free path λ, which isn't calculated. Correlations that make electrons heavier are left out.", "The remaining notes are on the crystal's structure and ground state.", "r²SCAN puts grey tin, the reference for Sn, about 0.1 eV per atom too far below white tin, the metal (against the real difference in Mehl et al., arXiv:2010.07168). So a metal's formation energy can be about 0.1 eV too high for each Sn atom, as our fit to measured intermetallics also finds, with a wide scatter. That changes its energy above the hull only where elemental Sn is a competing phase."], "values": {"plasma_frequency_eV": 7.22, "rms_fermi_velocity_1e5_m_per_s": 10.2, "resistivity_times_mean_free_path_1e-16_ohm_m2": 9.86}, "structure": {"cell": {"a": 5.893}, "sites": [["Ni", "4a", 0, 0, 0], ["Al", "4c", 0.25, 0.25, 0.25], ["Sn", "4d", 0.75, 0.75, 0.75]], "relaxed_in": "r²SCAN", "starting_structure": "a calculated one from the Open Quantum Materials Database"}, "ground_state": {"method": "r²SCAN", "program": "dft", "energy_above_hull_meV_per_atom": 103, "magnetic_order": "none"}, "notes_on_the_results": {"notes": ["On their own k-mesh, these sums have 0.32 states per eV and atom at the Fermi level."]}, "run_times": {"this_property": ["r²SCAN single point with band energies, 3 runs (3 atoms, 1,024 k-points): from 6 s (bands at 56 k-points) to 12 s (bands at 320 k-points) on 4 vCPUs (Intel Xeon), summing to 26 s.", "BoltzTraP2, band interpolation and Boltzmann transport, 2 runs (3 atoms, 3 bands): 6 s (56 irreducible k-points) and 6 s (145 irreducible k-points) on 4 vCPUs (AMD EPYC).", "Together these used 2.5 vCPU-minutes."]}}